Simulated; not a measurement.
{"formula": "Cu2Au13", "space_group": "P-1", "property": "Bader charges", "method": {"name": "r²SCAN, with Bader's analysis of the density", "program": "our DFT code", "known_error": "In our tests on over 100 crystals, our DFT code's and VASP's mean charges of an element differed by 0.01 e in the median, and by about 0.3 e at most, in perchlorates, where our DFT code's match a calculation with all the electrons."}, "notes": ["Sites are numbered by element in the order of the structure's list, and are given only where an element's atoms differ by 0.05 e or more.", "A Bader charge is not an oxidation state: in a salt it's usually smaller, and in an alloy it also counts how the atoms share the space.", "Our own script averages the atoms' charges, and gives any maximum of the density on a bond between two like atoms of a non-metal or metalloid to those atoms.", "Electrons between the atoms, as in an electride, count as an atom's unless the density has a maximum there.", "The values leave out spin–orbit coupling."], "structure": {"cell": {"a": 5.008, "b": 7.032, "c": 7.617, "alpha": 71.16, "beta": 84.1, "gamma": 88.97}, "sites": [["Cu", "2i", 0.1326, 0.2675, 0.2011], ["Au", "1a", 0, 0, 0], ["Au", "2i", 0.0672, 0.1298, 0.5973], ["Au", "2i", 0.1942, 0.3995, 0.808], ["Au", "2i", 0.2653, 0.5298, 0.3965], ["Au", "2i", 0.3288, 0.6621, 0.9989], ["Au", "2i", 0.4, 0.7961, 0.6064], ["Au", "2i", 0.4564, 0.9403, 0.2007]], "relaxed_in": "r²SCAN", "starting_structure": "a calculated one from the Alexandria database"}, "values": {"mean_charges_e": {"Cu": 0.44, "Au": -0.07}, "charges_of_unlike_sites_e": {"Au1": -0.06, "Au2": -0.08, "Au3": -0.08, "Au4": -0.04, "Au5": -0.09, "Au6": -0.07, "Au7": -0.04}, "mean_basin_volumes_Å3": {"Cu": 11.6, "Au": 17.6}}, "ground_state": {"method": "r²SCAN", "program": "our DFT code", "energy_above_hull_meV_per_atom": 13, "magnetic_order": "none"}, "run_times": {"this_property": ["Our DFT code, r²SCAN single point with Bader charges (15 atoms, 360 k-points): 64 s on 16 vCPUs (Intel Xeon)."]}}